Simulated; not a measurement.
{"formula": "ScZr4As5", "space_group": "Immm", "property": "electric field gradients and quadrupole couplings", "method": {"name": "r²SCAN", "program": "dft", "known_error": "In our tests on 74 crystals, 83 quadrupole couplings of various elements lay typically 10% from the measured ones, and within 25% four times in five, though small ones can be far off."}, "notes": ["The gradients are for atoms at rest. Vzz is the tensor's principal value of largest size. A coupling is the size of eQVzz/h, for the isotope's tabulated quadrupole moment Q (Stone, IAEA, INDC(NDS)-0833, 2021). A site's number counts its element's sites in the structure's order."], "caution": "Some of these results are doubtful; see the notes after them.", "structure": {"cell": {"a": 3.865, "b": 5.45, "c": 19.308}, "sites": [["Sc", "2a", 0, 0, 0], ["Zr", "4i", 0, 0, 0.2013], ["Zr", "4i", 0, 0, 0.3987], ["As", "2d", 0.5, 0, 0.5], ["As", "4j", 0.5, 0, 0.0993], ["As", "4j", 0.5, 0, 0.3]], "relaxed_in": "r²SCAN", "starting_structure": "a calculated one from the Alexandria database"}, "values": {"sites": {"Sc": {"Vzz_1e21_V_per_m2": -0.36, "asymmetry": 0.93, "isotope": "45Sc", "quadrupole_coupling_size_MHz": 1.91, "highest_NQR_line_MHz": 0.37}, "Zr1": {"Vzz_1e21_V_per_m2": -0.34, "asymmetry": 0.94, "isotope": "91Zr", "quadrupole_coupling_size_MHz": 1.43, "highest_NQR_line_MHz": 0.382}, "Zr2": {"Vzz_1e21_V_per_m2": -0.55, "asymmetry": 0.26, "isotope": "91Zr", "quadrupole_coupling_size_MHz": 2.35, "highest_NQR_line_MHz": 0.695}, "As1": {"Vzz_1e21_V_per_m2": -0.8, "asymmetry": 0.15, "Vzz_axis": "along b (towards a neighbouring Sc)", "isotope": "75As", "quadrupole_coupling_size_MHz": 5.99, "highest_NQR_line_MHz": 3.01}, "As2": {"Vzz_1e21_V_per_m2": -0.97, "asymmetry": 0.24, "Vzz_axis": "along b (towards a neighbouring Zr)", "isotope": "75As", "quadrupole_coupling_size_MHz": 7.26, "highest_NQR_line_MHz": 3.66}, "As3": {"Vzz_1e21_V_per_m2": 0.72, "asymmetry": 0.18, "Vzz_axis": "along b (towards a neighbouring Zr)", "isotope": "75As", "quadrupole_coupling_size_MHz": 5.43, "highest_NQR_line_MHz": 2.73}}}, "ground_state": {"method": "r²SCAN", "program": "dft", "energy_above_hull_meV_per_atom": 42, "magnetic_order": "none"}, "notes_on_the_results": {"notes": ["At As1, a coarser mesh of k-points changes the gradient by 11%.", "At As2, a coarser mesh of k-points changes the gradient by 11%.", "At As3, a coarser mesh of k-points changes the gradient by 20%.", "By Löwdin's projections, As1's p orbital along the axis of Vzz holds 1.36 electrons, and the two across it 1.32 each on average; As2's p orbital along the axis of Vzz holds 1.33 electrons, and the two across it 1.34 each on average; As3's p orbital along the axis of Vzz holds 1.31 electrons, and the two across it 1.31 each on average. These counts move charge from anions to cations, so they compare only between sites with like neighbours, and to about 0.03 electron. In our tests an imbalance of under 0.2 electron followed the gradient poorly.", "At Sc, Zr1 and Zr2, a coarser mesh of k-points may change the gradient by up to a quarter, or by 0.04 × 10²¹ V/m² where it is small.", "Where the asymmetry is near 1, Vzz's sign and axis say little."]}, "run_times": {"this_property": ["r²SCAN single point with electric field gradients, 2 runs (10 atoms): 14 s (960 k-points) and 28 s (2,160 k-points) on 16 vCPUs (AMD EPYC).", "r²SCAN single point (10 atoms, 480 k-points): 42 s on 4 vCPUs (AMD EPYC).", "Together these used 14 vCPU-minutes."]}}